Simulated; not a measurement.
{"formula": "Ca2AuGa12", "space_group": "P4/mmm", "property": "plasma frequency and Fermi velocity", "method": {"name": "r²SCAN", "program": "The DFT code and BoltzTraP2 26.3.1", "known_error": "In our tests on 28 metals, its plasma frequencies missed the measured ones by 13% in the median and were mostly too high, most of all in the magnets Fe and FeSn, at 1.7 and 2.6 times the measured."}, "notes": ["BoltzTraP2 interpolated the bands from 180 irreducible k-points. The sums over the Fermi surface are at 300 K, without spin–orbit coupling. The plasma frequency is Drude's, unscreened. All electrons are taken to have one mean free path λ, which isn't calculated. Correlations that make electrons heavier are left out."], "structure": {"cell": {"a": 4.297, "c": 15.962}, "sites": [["Ca", "2g", 0, 0, 0.2521], ["Au", "1a", 0, 0, 0], ["Ga", "2h", 0.5, 0.5, 0.1843], ["Ga", "2h", 0.5, 0.5, 0.3376], ["Ga", "4i", 0, 0.5, 0.094], ["Ga", "4i", 0, 0.5, 0.4233]], "relaxed_in": "r²SCAN", "starting_structure": "a calculated one from the Alexandria database"}, "values": {"plasma_frequency_eV": 4.75, "rms_fermi_velocity_1e5_m_per_s": 10.2, "resistivity_times_mean_free_path_1e-16_ohm_m2": 23.8, "lowest_plasma_frequency_eV": 1.89, "highest_plasma_frequency_eV": 5.66, "resistivity_times_mean_free_path_along_best_axis_1e-16_ohm_m2": 17.1, "resistivity_times_mean_free_path_along_worst_axis_1e-16_ohm_m2": 109}, "ground_state": {"method": "r²SCAN", "program": "dft", "energy_above_hull_meV_per_atom": 12, "magnetic_order": "none"}, "notes_on_the_results": {"notes": ["The plasma frequency is 5.66 eV in the ab plane and 1.89 along c, with a root mean square of 4.75. On their own k-mesh, these sums have 0.16 states per eV and atom at the Fermi level.", "The resistivity times λ is 17.1 × 10⁻¹⁶ Ω m² in the ab plane and 109 along c, with a harmonic mean of 23.8.", "The remaining notes are on the crystal's structure and ground state.", "The crystal's relaxation began in space group P4/nbm with 30 atoms in the primitive cell, and ended within 0.03 Å of the higher symmetry of space group P4/mmm."]}, "run_times": {"this_property": ["r²SCAN single point with band energies, 5 runs (15 atoms, 243 k-points): from 16 s (bands at 180 k-points) to 57 s (bands at 320 k-points) on 16 vCPUs (Intel Xeon), summing to 2.5 min.", "BoltzTraP2, band interpolation and Boltzmann transport, 3 runs (15 atoms): from 7 s (5 bands, 40 irreducible k-points) to 9 s (6 bands, 180 irreducible k-points) on 4 vCPUs (AMD EPYC), summing to 24 s.", "Together these used 42 vCPU-minutes."]}}